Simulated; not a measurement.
{"formula": "W3MoTe4Se4", "space_group": "P-6m2", "property": "effective masses", "method": {"name": "r²SCAN+rVV10 without spin–orbit coupling or phonons, as the bare bands' conductivity masses, averaged over each edge's carriers at 300 K", "program": "The DFT code and BoltzTraP2 26.3.1"}, "notes": ["A carrier's mass is the harmonic mean over directions.", "The distance to the next band is the least at one k-point, among the states within 0.1 eV of the edge.", "Spin–orbit coupling on its heavy atoms can change the masses markedly.", "Values are capped at 50 mₑ. A heavier mass is only rough, and the interpolation's noise can make it far too light.", "The remaining notes are on the crystal's structure and ground state.", "The ground state's two gaps alone don't show whether spin–orbit coupling has inverted the bands.", "With spin–orbit coupling a gap in r²SCAN+rVV10 is usually too narrow, unless the bands are inverted, so it needn't be nearer the real one than the gap without."], "caution": "Some of these results are doubtful; see the notes after them.", "values": {"electron_mass_mₑ": 0.71, "electron_masses_by_direction_mₑ": {"in the ab plane": 0.47, "along c": "over 50"}, "electron_density_of_states_mass_mₑ": 1.3, "effective_density_of_conduction_states_at_300_K_per_cm3": 3.6e+19, "conduction_bottom_at": "K", "distance_to_the_next_conduction_band_eV": 0.21, "hole_mass_mₑ": 0.79, "hole_masses_by_direction_mₑ": {"in the ab plane": 0.55, "along c": 7.9}, "hole_density_of_states_mass_mₑ": 1.5, "effective_density_of_valence_states_at_300_K_per_cm3": 4.5e+19, "valence_top_at": "K", "distance_to_the_next_valence_band_eV": 0.0}, "structure": {"cell": {"a": 3.416, "c": 27.348}, "sites": [["W", "1a", 0, 0, 0], ["W", "2h", "1/3", "2/3", 0.2505], ["Mo", "1b", 0, 0, 0.5], ["Te", "2g", 0, 0, 0.1829], ["Te", "2g", 0, 0, 0.3181], ["Se", "2h", "1/3", "2/3", 0.0595], ["Se", "2h", "1/3", "2/3", 0.4407]], "relaxed_in": "r²SCAN+rVV10", "starting_structure": "a calculated one from the Alexandria database"}, "ground_state": {"method": "r²SCAN+rVV10", "program": "dft", "energy_above_hull_meV_per_atom": 60, "magnetic_order": "none"}, "notes_on_the_results": {"notes": ["Electrons, whose edge lies at K: 0.47 mₑ in the ab plane and over 100000 along c, with a harmonic mean of 0.71. Their density-of-states mass, with all bands and valleys, is 1.26 mₑ. At the edge's own wavevector, the next band lies 0.21 eV higher. Among the states within 0.1 eV of the edge, that vertical distance is no smaller.", "Spin–orbit coupling may invert these bands, which would make these masses false.", "The remaining notes are on the crystal's structure and ground state.", "The crystal's relaxation began in space group P3m1 with 12 atoms in the primitive cell, and ended within 0.03 Å of the higher symmetry of space group P-6m2.", "In r²SCAN+rVV10, a gap as narrow as this crystal's is often half the real one, or less."], "on_the_method": {"known_error": "Spin–orbit coupling takes much of this crystal's gap, so these masses can be far off, which our tests don't cover."}}, "run_times": {"this_property": ["r²SCAN+rVV10 single point with band energies, 5 runs (12 atoms, 162 k-points): from 10 s (bands at 34 k-points) to 60 s (bands at 320 k-points) on 16 vCPUs (AMD EPYC), summing to 2.4 min.", "r²SCAN+rVV10 single point with band energies (12 atoms, 162 k-points, bands at 1 k-point): 18 s on 4 vCPUs (AMD EPYC).", "BoltzTraP2, band interpolation and Boltzmann transport (12 atoms, 5 bands, 96 irreducible k-points): 3 s on 4 vCPUs (AMD EPYC).", "Together these used 40 vCPU-minutes."]}}